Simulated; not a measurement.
{"layers_of": "C", "formula": "C", "series": "Only the coverage changes.", "face": "γ-TiAl(110)", "about": "Part of a network of reactions for the thermal atomic layer deposition of TiAl on itself. The slab was cut from the crystal at rev-vdW-DF2's lattice (a = 2.808, c = 4.064 Å), and is 8.4 Å thick, with its lowest 57% of atoms held and Al outermost. Its indices are those of the usual four-atom cell, whose a is √2 times that one. In rev-vdW-DF2 it had the lowest surface energy, by only 1 to 3%, of 8 endings of 5 low-index faces that aren't polar, each in its smallest cell, at chemical potentials midway between those of the film's equilibria with its two neighbouring solids. In rev-vdW-DF2's tests of this slab with Cl, CO and an adatom, a finer k-mesh than the energies' moved an energy of adsorption by up to 0.02 eV (1.3%), a wider cell (where the site was the same) by 0.02 eV (1.4%), and more held layers by 0.09 eV (6.0%), where the percentages are of those energies' mean size. The film is taken to be this form of the crystal, though it may grow in another, or be amorphous. The clean slab has no moment in rev-vdW-DF2, but r²SCAN+rVV10 has a magnetic state that is 5 meV an atom lower, which isn't used.", "method": "Plane-wave PAW DFT in our DFT code. rev-vdW-DF2 made the structures and vibrations, from starts that learned potentials proposed, and r²SCAN+rVV10, optB88-vdW and RPBE are single points on those structures. optB88-vdW is close kin to rev-vdW-DF2, so their agreement shows little. RPBE has no dispersion, so it binds large fragments too weakly, to the slab and to each other. A star marks what is adsorbed. Energies are electronic, with no zero-point energy unless they say so. PET-MAD ran with D3 dispersion. The slab is Al48Ti36, with its lowest 48 atoms held, in a cell of 1.37 nm² by 22.5 Å, with a dipole correction. Its k-mesh is 2×2 shifted for structures and 3×3 for energies, which are extrapolated from a Gaussian smearing of 0.2 eV. Each energy had a search for lower electronic states. rev-vdW-DF2's also tested for a magnet, and the other methods have spin only where it found one. Each layer is the lowest that was found with every copy whole and touching the slab, and with no atom of the slab over about 1.8 Å from its site. It has to repeat with the cell, so an order that doesn't fit is missed. Copies may not come within bonding distance, of about 1.25 single bonds, except by metal, Si or B atoms, or as bare P. Nothing here tests a layer against breaking up, or against a compound of the film.", "known_errors": ["Against 9 binding energies of H, O and small molecules on Ru, Rh and Ir, derived from measurements, the mean absolute error was 0.33 eV (29% of the mean size) in rev-vdW-DF2, 0.49 (43%) in r²SCAN+rVV10, 0.33 (29%) in optB88-vdW and 0.29 (25%) in RPBE. In rev-vdW-DF2, all of them were too strong. RPBE's error is mostly that of NH₃ and two alkanes, which it binds too weakly or not at all. In rev-vdW-DF2, 7 differences between them of over 0.2 eV (0.61 on average) were 25% off, and 100% had the right sign. So rev-vdW-DF2 missed our pass mark (0.2 eV and 25%, with differences under 50% off and 85% right in sign). Trends between faces are barely tested. No measured case had a halogen, a precursor or a large ligand, or was on Mo or a compound.", "Against the 7 densest layers seen in vacuum on Ru and Rh, the mean absolute error was 0.10 of a layer (17% of the mean size) in rev-vdW-DF2, 0.14 (23%) in r²SCAN+rVV10, 0.10 (17%) in optB88-vdW and 0.08 (14%) in RPBE. Ours end where one more molecule binds by under 30 kT, partly at assumed temperatures, and Cl's and Br's were 56% and 31% too dense in rev-vdW-DF2, though slow sticking may limit the measured ones. Against 2 measured falls of binding with coverage on Ru, the mean absolute error was 0.18 eV (41% of the mean size) in rev-vdW-DF2, 0.15 (34%) in r²SCAN+rVV10, 0.18 (40%) in optB88-vdW and 0.07 (16%) in RPBE. So rev-vdW-DF2 met our pass mark (20% in the layers, and 0.2 eV and 50% in the falls). No measured case was of a large ligand, or on Mo or a compound.", "For 42 random fragments and faces, a search twice as long from another seed differed by 0.010 eV a copy on average over 216 counts (4% of their mean change with coverage), and 0.24 at worst, where no atom of the slab had moved by over 0.8 Å. Where one had, it was 0.037 eV a copy on average over 69 counts (11% of their mean change with coverage), and 0.23 at worst.", "In 54 random cases with no spin in the narrower cells, VASP's r²SCAN+rVV10 gave the changes in a copy's mean energy with coverage within 0.011 eV of this program's on average (2.4% of their mean size), and 0.05 eV at worst."], "search": "At each count the learned potential PET-MAD began 48 to 128 relaxations, of ordered and random arrangements and of changes to the lowest. Another learned potential also ranked the lowest, with short anneals. DFT relaxed up to 4 of each count, and a lower one may exist.", "reaction": "CH4(g) → C* + 2 H2(g)", "how_to_read": "A further copy's energy is the mean for those added since the row before. Structures have z from the clean slab's highest atom. Only the last listed copy vibrates, with everything else still, and it needn't be a typical one.", "clean_face_in_rev-vdW-DF2": {"sides_Å": [[12.19, 0.0], [-4.06, 11.23]], "repeats_of_its_smallest_cell": 12, "work_function_eV": 4.29}, "layers": [{"copies": 1, "per_nm²": 0.7, "each_further_copy_eV": {"rev-vdW-DF2": 1.24, "r²SCAN+rVV10": 1.34, "optB88-vdW": 1.18, "RPBE": 1.64, "range": "0.46 eV, 34% of their mean size (0.16 eV without RPBE)", "signs": "agree"}, "in_rev-vdW-DF2": {"copies_by_their_bonds": {"C to 2 Al and 2 Ti": 1}, "bonds_to_the_slab_Å": {"C–Al": "2.01", "C–Ti": "1.97"}, "mean_bader_charge_e": -2.17, "work_function_eV": 4.26, "largest_move_of_a_slab_atom_Å": 0.1, "the_last_copy's_wavenumbers_cm-1": "494 507 596", "structure_Å": "C -2.03 4.21 0.02"}}, {"copies": 3, "per_nm²": 2.2, "mean_of_all_copies_eV": {"rev-vdW-DF2": 1.18, "r²SCAN+rVV10": 1.38, "optB88-vdW": 1.1, "RPBE": 1.58}, "in_rev-vdW-DF2": {"copies_by_their_bonds": {"C to 2 Al and 4 Ti": 2, "C to 2 Al and 2 Ti": 1}, "bonds_to_the_slab_Å": {"C–Al": "1.98 to 2.03", "C–Ti": "1.98 to 2.21"}, "to_the_nearest_other_copy_Å": "3.00 to 3.50", "copies_under_a_slab_atom": 2, "work_function_eV": 4.43, "largest_move_of_a_slab_atom_Å": 1.22, "the_last_copy_is_bonded": "C to 2 Al and 2 Ti", "the_last_copy's_wavenumbers_cm-1": "468 519 608", "structure_Å": "C 4.10 6.94 -0.93; C 4.12 9.94 -0.98; C 2.11 4.22 0.01"}}, {"copies": 6, "per_nm²": 4.4, "mean_of_all_copies_eV": {"rev-vdW-DF2": 1.39, "r²SCAN+rVV10": 1.57, "RPBE": 1.81}, "in_rev-vdW-DF2": {"copies_by_their_bonds": {"C to 3 Al and 2 Ti": 2, "C to 2 Al and 2 Ti": 2, "C to 3 Al and 4 Ti": 1, "C to 2 Al and 4 Ti": 1}, "bonds_to_the_slab_Å": {"C–Al": "1.92 to 2.43", "C–Ti": "1.97 to 2.40"}, "to_the_nearest_other_copy_Å": "3.09 to 4.03", "copies_under_a_slab_atom": 3, "mean_bader_charge_e": -2.37, "work_function_eV": 4.2, "largest_move_of_a_slab_atom_Å": 1.45, "the_last_copy_is_bonded": "C to 3 Al and 2 Ti", "the_last_copy's_wavenumbers_cm-1": "236 563 656", "structure_Å": "C 3.11 1.01 -0.35; C 4.22 6.77 -0.82; C 4.26 9.97 -0.95; C 2.14 4.36 0.08; C 10.29 4.39 0.07; C 1.21 9.59 -0.54"}}, {"copies": 9, "per_nm²": 6.6, "mean_of_all_copies_eV": {"rev-vdW-DF2": 1.38, "r²SCAN+rVV10": 1.56, "optB88-vdW": 1.29, "RPBE": 1.83}, "in_rev-vdW-DF2": {"copies_by_their_bonds": {"C to 3 Al and 2 Ti": 5, "C to 2 Al and 2 Ti": 2, "C to 3 Al and 4 Ti": 1, "C to 2 Al and 4 Ti": 1}, "bonds_to_the_slab_Å": {"C–Al": "1.94 to 2.29", "C–Ti": "1.98 to 2.50"}, "to_the_nearest_other_copy_Å": "2.99 to 3.62", "copies_under_a_slab_atom": 5, "mean_bader_charge_e": -2.42, "work_function_eV": 4.25, "largest_move_of_a_slab_atom_Å": 1.38, "the_last_copy_is_bonded": "C to 3 Al and 2 Ti", "the_last_copy's_wavenumbers_cm-1": "402 497 614", "structure_Å": "C -0.27 4.93 -0.74; C -3.14 9.96 -0.60; C 6.58 7.54 0.19; C 2.02 9.72 0.06; C 5.90 4.25 0.07; C 11.60 1.74 -0.46; C 3.92 6.60 -0.78; C 4.13 1.38 -0.89; C 2.39 3.66 0.32"}}, {"copies": 12, "per_nm²": 8.8, "mean_of_all_copies_eV": {"rev-vdW-DF2": 1.34, "r²SCAN+rVV10": 1.51, "optB88-vdW": 1.25, "RPBE": 1.77}, "in_rev-vdW-DF2": {"copies_by_their_bonds": {"C to 2 Al and 4 Ti": 3, "C to 3 Al and 2 Ti": 2, "C to 2 Al and 2 Ti": 2, "C to 4 Al and 2 Ti": 2, "C to 3 Al and 1 Ti": 1, "C to 4 Al and 1 Ti": 1, "C to 3 Al and 4 Ti": 1}, "bonds_to_the_slab_Å": {"C–Al": "1.96 to 2.35", "C–Ti": "2.01 to 2.50"}, "to_the_nearest_other_copy_Å": "2.90 to 3.70", "copies_under_a_slab_atom": 6, "work_function_eV": 4.41, "largest_move_of_a_slab_atom_Å": 1.38, "the_last_copy_is_bonded": "C to 2 Al and 2 Ti", "the_last_copy's_wavenumbers_cm-1": "350 478 680", "structure_Å": "C 3.13 9.27 -0.43; C 2.62 0.73 0.33; C 6.34 1.30 0.10; C 4.20 5.91 -0.98; C 8.11 9.96 -0.88; C 4.19 2.80 -1.39; C 8.01 4.11 -0.96; C 8.06 7.06 -0.93; C 5.87 8.37 0.69; C -0.01 1.77 -0.81; C -1.55 4.69 0.15; C -0.72 8.29 0.04"}}, {"per_nm²": 11.0, "mean_of_all_copies_eV": {"r²SCAN+rVV10": 1.48, "optB88-vdW": 1.23, "RPBE": 1.74}, "in_rev-vdW-DF2": {"copies_by_their_bonds": {"C to 3 Al and 2 Ti": 5, "C to 2 Al and 2 Ti": 4, "C to 2 Al and 4 Ti": 3, "C to 4 Al and 1 Ti": 1, "C to 3 Al and 3 Ti": 1, "C to 3 Al and 1 Ti": 1}, "bonds_to_the_slab_Å": {"C–Al": "1.92 to 2.36", "C–Ti": "1.99 to 2.36"}, "to_the_nearest_other_copy_Å": "2.86 to 3.35", "copies_under_a_slab_atom": 8, "mean_bader_charge_e": -2.36, "work_function_eV": 4.27, "largest_move_of_a_slab_atom_Å": 1.66, "the_last_copy_is_bonded": "C to 3 Al and 1 Ti", "the_last_copy's_wavenumbers_cm-1": "328 475 664", "structure_Å": "C 2.37 3.88 0.12; C 5.84 1.47 0.11; C -1.35 7.49 -0.55; C 3.45 9.47 -0.77; C 9.16 1.08 0.01; C 7.77 7.07 -0.78; C -0.99 4.41 -0.28; C 1.65 7.12 0.25; C 4.35 6.15 -0.78; C 7.96 4.13 -0.80; C 5.55 8.60 0.98; C 0.64 10.12 -0.90; C -0.28 -1.28 -0.84; C 0.47 1.52 -0.75; C -1.69 10.69 0.64"}}, {"copies": 16, "per_nm²": 11.7, "mean_of_all_copies_eV": {"r²SCAN+rVV10": 1.48, "optB88-vdW": 1.24, "RPBE": 1.77}, "in_rev-vdW-DF2": {"copies_by_their_bonds": {"C to 2 Al and 2 Ti": 4, "C to 3 Al and 2 Ti": 3, "C to 2 Al and 4 Ti": 3, "C to 4 Al and 2 Ti": 2, "C to 3 Al and 3 Ti": 2, "C to 3 Al and 1 Ti": 1, "C to 2 Al and 3 Ti": 1}, "bonds_to_the_slab_Å": {"C–Al": "1.92 to 2.19", "C–Ti": "1.99 to 2.46"}, "to_the_nearest_other_copy_Å": "2.67 to 3.15", "copies_under_a_slab_atom": 10, "mean_bader_charge_e": -2.39, "work_function_eV": 4.25, "largest_move_of_a_slab_atom_Å": 1.49, "the_last_copy_is_bonded": "C to 2 Al and 3 Ti", "the_last_copy's_wavenumbers_cm-1": "296 525 589", "structure_Å": "C 5.89 4.55 0.63; C 3.21 9.53 -0.53; C 9.80 0.35 0.73; C 2.03 1.39 -2.69; C 2.09 3.95 0.35; C 3.92 5.86 -1.11; C -0.58 8.41 -1.49; C 1.57 7.10 0.16; C 5.56 7.94 0.49; C -0.07 1.73 -0.75; C 8.07 9.94 -0.90; C 7.94 7.03 -0.83; C -0.72 4.86 -0.82; C -0.40 11.78 -0.75; C 6.53 1.42 0.14; C 8.61 3.68 -0.25"}}, {"copies": 17, "per_nm²": 12.4, "mean_of_all_copies_eV": {"rev-vdW-DF2": 2.02, "r²SCAN+rVV10": 2.18, "optB88-vdW": 1.97, "RPBE": 2.46}, "in_rev-vdW-DF2": {"copies_by_their_bonds": {"C to 2 Al and 2 Ti": 11, "C to 4 Al and 2 Ti": 6}, "bonds_to_the_slab_Å": {"C–Al": "1.94 to 2.19", "C–Ti": "1.92 to 2.09"}, "to_the_nearest_other_copy_Å": "2.76 to 2.96", "copies_under_a_slab_atom": 6, "mean_bader_charge_e": -2.28, "work_function_eV": 4.36, "largest_move_of_a_slab_atom_Å": 0.58, "the_last_copy_is_bonded": "C to 4 Al and 2 Ti", "the_last_copy's_wavenumbers_cm-1": "499 542 677", "structure_Å": "C 2.01 7.31 0.35; C 6.11 1.11 0.43; C 0.04 11.13 -1.33; C 4.11 8.43 -1.37; C -2.12 9.81 0.19; C 6.18 9.80 0.13; C 8.11 2.81 -1.24; C 6.12 6.99 0.25; C -2.05 7.06 0.27; C 0.00 5.65 -1.23; C 2.01 1.43 0.30; C 10.18 1.36 0.30; C 2.04 4.31 0.42; C 12.19 0.05 -1.49; C 6.11 4.17 0.55; C 10.19 4.21 0.38; C 4.10 2.89 -1.19"}}], "denser_layers": "The search stopped once further copies bound over 3.5 eV more weakly than a lone one on PET-MAD. Beyond 16 in the cell further copies bind over 3.5 eV more weakly than a lone one in rev-vdW-DF2, so those rows are forced packings. A real layer may saturate well before that, or take up more by rebuilding the face further.", "lower_structures": ["In rev-vdW-DF2, with 12 in the cell, a start in which one of the slab's atoms left its site ended 0.56 eV a cell lower, so that layer is at best metastable."], "doubts": ["Some of these results are doubtful; see the notes after them."], "notes_on_the_results": {"doubts": ["With 3, 6, 9, 12, 15, 16 in the cell, atoms of the slab move by up to 1.7 Å, which the listed structures don't show. So those energies include a lifting of atoms or a rebuilding of the face, which wasn't searched for itself. They can lie several eV a cell above the lowest, so no further copy's energy is listed between such a row and the next."]}, "run_times": ["a search for a fragment's layers with the learned potential PET-MAD (102 atoms): 3,092 s on 16 vCPUs (AMD EPYC).", "anneals by molecular dynamics, and relaxations with a learned potential, and not DFT, 8 runs (85 to 101 atoms): 102 to 134 s each on one shared H100.", "relaxations with a learned potential, and not DFT, 8 runs (85 to 101 atoms): 1 to 5 s each on one shared H100.", "rev-vdW-DF2 relaxation of a slab in our DFT code, 28 runs (84 to 101 atoms): 24 to 214 s each on 16 vCPUs (AMD EPYC).", "rev-vdW-DF2 single point on a slab in our DFT code, with a search for lower electronic states, 10 runs (84 to 101 atoms): 16 to 503 s each on 16 vCPUs (AMD EPYC).", "r²SCAN+rVV10 single point on a slab in our DFT code, with a search for lower electronic states, 9 runs (84 to 101 atoms): 80 to 247 s each on 16 vCPUs (AMD EPYC, Intel Xeon).", "optB88-vdW single point on a slab in our DFT code, with a search for lower electronic states, 9 runs (84 to 101 atoms): 34 to 70 s each on 16 vCPUs (AMD EPYC).", "RPBE single point on a slab in our DFT code, with a search for lower electronic states, 9 runs (84 to 101 atoms): 23 to 56 s each on 16 vCPUs (AMD EPYC).", "rev-vdW-DF2 force constants of an adsorbate by finite differences in our DFT code, 8 runs (85 to 101 atoms): 87 to 158 s each on 16 vCPUs (AMD EPYC)."]}